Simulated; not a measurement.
{"material": "amorphous SiO₂/largely crystalline HfO₂ with an oxide layer of Sr, at 3.6×10¹⁴ cations/cm²", "family": "thinner and thicker dipole layers between amorphous silica and largely crystalline hafnia", "design": {"dopant": "Sr", "codopant": null, "share": 50, "cations": 4}, "added_cations_1e14_per_cm2": {"Sr": 3.63}, "method": "Learned potentials made this structure. NEP89 quenched the two films, and PET-MAD relaxed them, and then, with every mass set to 25 u, melted the middle of the stack at 5000 K, held it at 3200 K for 4.5 ps, cooled it to 1400 K in 9 ps and then to 100 K, and relaxed it. r²SCAN at 500 eV (PAW, Γ point, dipole correction) then relaxed it for up to 12 steps, towards 0.12 eV/Å. Atoms tagged 0 stayed where the potentials put them, and those tagged 2 moved as one body. The undoped stacks' and crystalline oxides' values were calculated beforehand in the DFT code, with the same PAW files. A threshold shift is the vacuum step of a blank, which is the same stack with a layer of HfO₂, less this stack's. The blank's layer has as many cations as this one. What HSE06 adds to the blank is taken from a blank with eight. No cell was tested for whether bonds still join the silica to the hafnia.", "check_against_measurements": "At this dose the method failed its check. With La, Al and Y, mean shifts from the blank were 0.165 V off, where predicting no shift gives 0.166, though the three came out in the measured order. From the stack with no layer, which wasn't the check's zero, they were 0.05 V off. The measured values were interpolated or scaled from other doses, and the other elements and quantities are unchecked at this one. Measured with Sr alone, in other stacks: the most negative of five caps of unknown dose (Kirsch et al., Applied Physics Letters, 2008), whose shifts were 0.25 to 0.6 V in size (Sivasubramani et al., VLSI Symposium 2007).", "limits": "There is no silicon channel, gate metal or fixed charge, and the layer was put at the interface by hand. The potentials have no explicit long-range electrostatics. PET-MAD's energies favour large dipoles more than r²SCAN's do, so it probably exaggerates differences between layers. The slab's free faces can set its gap. The melt's height is fixed by an assumed volume for each oxide, which the added thickness mostly repeats.", "note": "This is one small glass. Its step scatters from glass to glass by 0.6 to 1.2 V, depending on the layer, so only the mean of many is a prediction. A state's shares are as the DFT code divides it among the atoms, and another division would give other shares.", "zero_of_the_shifts": "The blank only adds HfO₂ to HfO₂, which should shift nothing, yet its vacuum step lies 0.21 ± 0.05 V from that of the stack with no layer, for an unknown cause. So the zero of these shifts is unsure by about that much, and those from the blank were mostly more negative than the measured ones.", "threshold_shift_of_all_cells_V": {"mean": -0.639, "standard_error": 0.076, "cells": 128, "mean_from_the_stack_with_no_layer": -0.425}, "r2SCAN": {"vacuum_step_hafnia_less_silica_eV": -0.896, "slab_gap_eV": 4.197, "highest_filled_state_shares": {"Si": 0.0, "O": 0.94, "Hf": 0.04, "Sr": 0.01}, "lowest_empty_state_shares": {"Si": 0.23, "O": 0.6, "Hf": 0.12, "Sr": 0.05}, "threshold_shift_V": -0.442, "largest_force_left_eV_per_angstrom": 0.923, "dopants": {"Sr": {"effective_coordination_number": 4.98, "oxygen_bond_angstrom": 2.54, "share_of_its_oxygens_on_Si": 0.42, "share_of_its_oxygens_on_Hf": 0.68}}, "Si_O_Si_bridges": 41, "oxygens_on_one_Si": 12, "O_O_bonds": 0}, "structure_from_the_learned_potentials": {"cell_angstrom": [10.5, 10.5, 28.0], "elements": "Si O O O O Si Si O O O Si O Si O O Si Si O Si Si O O O O O O O Si O O Si O O O O O O O Si O Si Si O O Si O Si O O O O Si O O O O Si O O O Si O O Si O O Si O O Si Si Si O O O O Hf O O Hf Hf O O O O O Hf O O O O O Hf O O O Hf O O O O O O Hf O O Hf Hf Hf O O O O O Hf O O Hf Hf Hf O O Hf O O Hf O O O O Hf Hf O O Hf O Hf O Hf Hf O Hf Hf O O Sr Sr Sr O O Sr O", "tags": "11111010010010001101010101001101001111001001101010010010000111100101101111211121121112111212112221221111212212122111111222222121212211222212222211111111", "positions_angstrom": [[2.499, 3.842, 13.116], [5.36, 0.161, 13.97], [1.223, 9.321, 12.351], [7.016, 6.749, 12.684], [0.696, 2.328, 16.019], [1.683, 9.349, 5.936], [9.223, 6.714, 9.656], [3.358, 4.165, 8.532], [4.925, 0.256, 5.694], [1.251, 4.448, 12.288], [9.61, 0.079, 6.12], [5.833, 0.377, 8.16], [3.827, 1.741, 11.362], [0.012, 7.313, 8.812], [5.95, 8.423, 5.364], [5.747, 9.278, 8.43], [7.617, 2.585, 9.856], [10.379, 0.996, 12.048], [7.364, 8.308, 6.208], [6.897, 10.176, 13.849], [2.105, 6.207, 7.779], [2.633, 0.792, 11.942], [8.967, 1.576, 5.942], [2.023, 0.219, 14.695], [4.511, 8.769, 7.485], [5.704, 9.016, 9.997], [7.072, 8.589, 7.792], [4.584, 9.181, 5.891], [6.912, 9.335, 12.28], [8.395, 7.814, 10.546], [1.116, 0.447, 8.241], [3.756, 3.205, 12.126], [8.209, 4.13, 6.632], [3.106, 8.949, 5.213], [9.359, 8.157, 12.962], [0.914, 6.918, 11.751], [8.055, 0.755, 13.542], [5.208, 0.827, 11.399], [8.014, 2.541, 6.864], [8.266, 6.064, 8.533], [7.981, 7.864, 12.125], [0.682, 6.831, 7.408], [0.907, 7.991, 6.329], [8.213, 1.756, 11.051], [5.423, 9.694, 11.42], [1.533, 2.036, 8.226], [8.993, 1.741, 12.543], [8.243, 2.182, 8.436], [1.323, 4.979, 9.83], [2.145, 10.183, 7.248], [6.48, 2.259, 6.457], [1.149, 0.192, 11.477], [10.131, 0.107, 7.678], [10.202, 5.732, 6.752], [7.224, 9.152, 15.022], [7.892, 6.78, 6.039], [8.597, 5.654, 6.983], [3.987, 2.076, 7.266], [8.492, 9.428, 5.801], [9.566, 5.524, 10.746], [0.645, 5.429, 11.196], [3.686, 6.244, 10.052], [6.52, 3.641, 10.032], [5.31, 1.259, 6.898], [0.48, 10.253, 5.242], [3.584, 1.904, 9.812], [3.064, 2.584, 8.464], [1.139, 0.022, 9.852], [4.196, 8.969, 12.095], [2.675, 5.5, 9.099], [0.512, 7.96, 12.904], [1.966, 1.805, 15.135], [8.866, 0.12, 16.901], [3.701, 7.956, 19.102], [1.999, 9.222, 20.973], [5.644, 8.078, 17.418], [7.266, 9.382, 17.133], [6.146, 4.068, 15.379], [8.997, 9.222, 20.972], [3.879, 9.368, 17.67], [1.956, 6.714, 18.632], [3.749, 8.896, 22.786], [8.293, 7.662, 17.153], [1.151, 7.592, 14.34], [0.28, 10.47, 19.144], [1.994, 1.25, 20.772], [0.681, 3.9, 17.441], [0.396, 5.184, 19.128], [5.093, 3.14, 18.02], [5.498, 3.971, 20.972], [3.838, 0.31, 19.168], [8.999, 3.974, 20.975], [5.222, 6.493, 18.673], [3.655, 5.381, 19.158], [3.748, 1.204, 22.726], [0.247, 6.456, 22.736], [3.75, 10.335, 21.255], [7.558, 2.272, 18.124], [7.248, 6.454, 22.731], [1.999, 3.974, 20.97], [2.432, 3.064, 17.992], [7.299, 10.319, 19.101], [4.432, 5.877, 16.553], [5.788, 1.466, 18.638], [0.251, 3.644, 22.785], [0.18, 7.591, 18.423], [5.498, 7.75, 22.362], [0.247, 10.337, 21.256], [3.569, 9.763, 13.835], [7.247, 3.645, 22.787], [0.014, 2.444, 18.663], [0.247, 8.898, 22.785], [8.996, 1.251, 20.775], [5.523, 0.143, 17.109], [2.756, 6.628, 15.417], [2.474, 7.95, 16.943], [2.287, 0.051, 17.224], [9.061, 1.086, 18.674], [4.486, 3.812, 16.33], [8.997, 7.751, 22.362], [8.999, 6.502, 20.778], [3.749, 6.454, 22.734], [5.497, 2.499, 22.361], [5.496, 1.25, 20.775], [0.248, 1.204, 22.728], [1.888, 1.316, 18.687], [7.246, 8.896, 22.786], [9.341, 4.832, 17.0], [5.496, 6.498, 20.778], [3.995, 8.155, 14.799], [8.998, 2.499, 22.361], [1.997, 7.752, 22.366], [1.746, 5.543, 16.804], [7.132, 5.721, 19.002], [0.248, 5.089, 21.263], [5.499, 9.221, 20.97], [3.749, 5.088, 21.26], [7.249, 1.203, 22.732], [9.087, 6.264, 18.406], [7.249, 5.086, 21.26], [1.997, 6.502, 20.781], [1.998, 2.499, 22.358], [7.249, 10.337, 21.258], [3.748, 3.645, 22.786], [1.763, 2.583, 13.723], [6.497, 6.594, 15.264], [5.406, 5.373, 11.273], [8.262, 2.967, 15.644], [3.452, 2.293, 15.556], [9.078, 3.082, 13.317], [0.349, 9.198, 16.573], [3.143, 4.966, 14.1]]}, "structure_after_r2SCAN": {"cell_angstrom": [10.5, 10.5, 28.0], "elements": "Si O O O O Si Si O O O Si O Si O O Si Si O Si Si O O O O O O O Si O O Si O O O O O O O Si O Si Si O O Si O Si O O O O Si O O O O Si O O O Si O O Si O O Si O O Si Si Si O O O O Hf O O Hf Hf O O O O O Hf O O O O O Hf O O O Hf O O O O O O Hf O O Hf Hf Hf O O O O O Hf O O Hf Hf Hf O O Hf O O Hf O O O O Hf Hf O O Hf O Hf O Hf Hf O Hf Hf O O Sr Sr Sr O O Sr O", "tags": "11111010010010001101010101001101001111001001101010010010000111100101101111211121121112111212112221221111212212122111111222222121212211222212222211111111", "positions_angstrom": [[2.549, 3.774, 12.942], [5.958, 0.279, 14.064], [0.95, 9.241, 12.174], [7.037, 6.574, 12.616], [0.804, 1.768, 15.851], [1.683, 9.349, 5.936], [9.242, 6.687, 9.649], [3.358, 4.165, 8.532], [4.925, 0.256, 5.694], [1.2, 4.237, 12.184], [9.61, 0.079, 6.12], [5.833, 0.377, 8.16], [3.87, 1.614, 11.276], [0.012, 7.313, 8.812], [5.95, 8.423, 5.364], [5.747, 9.278, 8.43], [7.608, 2.434, 9.886], [10.578, 1.173, 11.917], [7.364, 8.308, 6.208], [7.288, 9.972, 13.794], [2.105, 6.207, 7.779], [2.66, 0.699, 11.78], [8.967, 1.576, 5.942], [2.188, -0.039, 14.324], [4.511, 8.769, 7.485], [5.624, 9.038, 10.035], [7.072, 8.589, 7.792], [4.584, 9.181, 5.891], [7.064, 9.211, 12.239], [8.42, 7.774, 10.532], [1.116, 0.447, 8.241], [3.772, 3.097, 11.998], [8.209, 4.13, 6.632], [3.106, 8.949, 5.213], [9.428, 7.81, 12.971], [1.062, 6.774, 11.725], [8.575, 0.396, 13.476], [5.275, 0.776, 11.43], [8.014, 2.541, 6.864], [8.266, 6.064, 8.533], [8.047, 7.682, 12.115], [0.682, 6.831, 7.408], [0.907, 7.991, 6.329], [8.236, 1.532, 11.015], [5.499, 9.65, 11.535], [1.533, 2.036, 8.226], [9.111, 1.614, 12.462], [8.243, 2.182, 8.436], [1.315, 4.924, 9.772], [2.145, 10.183, 7.248], [6.48, 2.259, 6.457], [1.179, 0.122, 11.408], [10.131, 0.107, 7.678], [10.202, 5.732, 6.752], [7.483, 8.789, 14.849], [7.892, 6.78, 6.039], [8.597, 5.654, 6.983], [3.987, 2.076, 7.266], [8.492, 9.428, 5.801], [9.585, 5.492, 10.732], [0.659, 5.333, 11.159], [3.661, 6.239, 10.072], [6.522, 3.489, 10.117], [5.31, 1.259, 6.898], [0.48, 10.253, 5.242], [3.683, 1.847, 9.729], [3.064, 2.584, 8.464], [1.148, -0.059, 9.786], [4.425, 9.077, 12.545], [2.675, 5.5, 9.099], [0.6, 7.829, 12.852], [2.084, 1.46, 14.913], [9.102, -0.339, 16.705], [3.977, 7.333, 18.906], [2.28, 8.62, 20.75], [5.993, 7.542, 17.32], [7.545, 8.863, 16.925], [6.168, 3.592, 15.405], [9.279, 8.62, 20.748], [4.156, 8.742, 17.433], [2.203, 6.131, 18.454], [4.031, 8.294, 22.562], [8.608, 7.155, 16.937], [1.333, 7.452, 14.251], [0.589, 9.942, 18.868], [2.276, 0.648, 20.548], [0.856, 3.396, 17.189], [0.667, 4.607, 18.889], [5.275, 2.518, 17.881], [5.78, 3.369, 20.748], [4.093, -0.286, 18.939], [9.28, 3.372, 20.752], [5.499, 5.938, 18.477], [3.942, 4.752, 18.86], [4.029, 0.602, 22.502], [0.528, 5.854, 22.513], [4.031, 9.733, 21.032], [7.793, 1.768, 18.025], [7.53, 5.852, 22.508], [2.281, 3.372, 20.747], [2.681, 2.524, 17.612], [7.579, 9.776, 18.883], [4.634, 5.51, 16.319], [6.038, 0.867, 18.452], [0.532, 3.042, 22.562], [0.425, 7.032, 18.324], [5.779, 7.148, 22.138], [0.529, 9.735, 21.033], [4.086, 9.95, 14.386], [7.528, 3.043, 22.564], [0.318, 1.938, 18.469], [0.529, 8.296, 22.561], [9.277, 0.649, 20.552], [5.769, -0.399, 16.874], [3.017, 6.361, 15.278], [2.565, 7.446, 16.896], [2.66, -0.425, 16.892], [9.342, 0.6, 18.473], [4.482, 3.349, 16.366], [9.279, 7.149, 22.139], [9.281, 5.9, 20.554], [4.031, 5.852, 22.51], [5.779, 1.897, 22.138], [5.777, 0.648, 20.552], [0.529, 0.602, 22.505], [2.187, 0.756, 18.426], [7.528, 8.294, 22.563], [9.546, 4.311, 16.783], [5.777, 5.896, 20.555], [4.246, 8.16, 15.181], [9.28, 1.897, 22.138], [2.279, 7.15, 22.142], [2.054, 4.978, 16.488], [7.406, 5.161, 18.781], [0.53, 4.487, 21.039], [5.781, 8.619, 20.746], [4.03, 4.486, 21.037], [7.53, 0.601, 22.509], [9.336, 5.749, 18.224], [7.53, 4.484, 21.036], [2.278, 5.9, 20.557], [2.28, 1.897, 22.134], [7.531, 9.735, 21.035], [4.029, 3.043, 22.562], [1.922, 2.612, 13.8], [6.866, 5.976, 15.122], [5.367, 5.263, 11.268], [8.243, 2.423, 15.541], [3.695, 1.672, 15.299], [8.916, 2.949, 13.248], [0.551, 8.718, 16.441], [3.296, 4.996, 13.704]]}, "run_times": ["melt and quench of 2 cells with the learned potential PET-MAD, 64 runs (152 atoms): 2,214 to 6,472 s each on 4 vCPUs (AMD EPYC, Intel Xeon).", "r²SCAN relaxation, 128 runs (152 atoms): 79 to 532 s each on 16 vCPUs (AMD EPYC, Intel Xeon).", "HSE06 single point, 4 runs (152 atoms): 392 to 471 s each on 16 vCPUs (AMD EPYC)."]}